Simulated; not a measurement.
{"formula": "MgPtO3", "space_group": "R3c", "property": "band gap", "method": {"name": "HSE06, without phonons or spin–orbit coupling, but for the values that name the coupling", "program": "dft", "known_error": "We have no test on such crystals, and in our tests on nine compounds of Pd, Pt or Ir without moments, none an oxide, fluoride or chloride, HSE06 missed the measured gap by 0.3 eV on average, either way."}, "notes": ["If this gap lies between the filled and the empty d levels of Pt, excitations within that shell can absorb light far below it.", "The change that spin–orbit coupling makes to the gap is from HSE06 made self-consistent with it.", "Coordinates of k are in the reciprocal axes of the conventional cell."], "structure": {"cell": {"a": 5.149, "c": 13.722}, "sites": [["Mg", "6a", 0, 0, 0], ["Pt", "6a", 0, 0, 0.2027], ["O", "18b", 0.0348, 0.3631, 0.273]], "relaxed_in": "r²SCAN", "starting_structure": "a calculated one from the Open Quantum Materials Database"}, "values": {"band_gap_eV": 2.82, "gap_type": "direct", "valence_top_at": "zone-boundary point k = (0, 0.5, 1)", "conduction_bottom_at": "zone-boundary point k = (0, 0.5, 1)", "least_direct_gap_eV": 2.82, "band_gap_with_spin_orbit_eV": 2.73, "gap_type_with_spin_orbit": "indirect", "least_direct_gap_with_spin_orbit_eV": 2.8}, "ground_state": {"method": "r²SCAN", "program": "dft", "energy_above_hull_meV_per_atom": 21, "band_gap_eV": 1.61, "band_gap_with_spin_orbit_eV": 1.52, "magnetic_order": "none"}, "notes_on_the_results": {"notes": ["The valence bands are as high at a point near k = (0.17, 0.41, 1), to within 0.01 eV."]}, "run_times": {"this_property": ["HSE06 single point with band energies, 2 runs (10 atoms): 10 s (50 k-points, bands at 2 k-points) and 14 s (108 k-points, bands at 3 k-points) on 16 vCPUs (AMD EPYC).", "HSE06+SOC single point with band energies (10 atoms, 50 k-points, bands at 2 k-points): 63 s on 16 vCPUs (AMD EPYC).", "Together these used 23 vCPU-minutes."]}}